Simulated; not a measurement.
{"formula": "MgPdTe", "space_group": "F-43m", "property": "band gap", "method": {"name": "HSE06, without phonons or spin–orbit coupling, but for the values that name the coupling", "program": "dft", "known_error": "In our tests HSE06 closed several narrow gaps, of up to 0.3 eV, and an optical one of 0.75 eV. A zero can also be false where the real crystal has a lower symmetry."}, "notes": ["The calculation keeps the crystal's symmetry, so it could miss a gap that needs orbitals or charges to order, or atoms to pair."], "caution": "The crystal's structure or ground state is in some doubt; see the notes after the results.", "values": {"band_gap_eV": 0.0, "band_gap_with_spin_orbit_eV": 0.0}, "structure": {"cell": {"a": 6.361}, "sites": [["Mg", "4a", 0, 0, 0], ["Pd", "4c", 0.25, 0.25, 0.25], ["Te", "4b", 0.5, 0.5, 0.5]], "relaxed_in": "r²SCAN", "starting_structure": "a calculated one from the Open Quantum Materials Database"}, "ground_state": {"method": "r²SCAN", "program": "dft", "energy_above_hull_meV_per_atom": 38, "band_gap_eV": 0.0, "band_gap_with_spin_orbit_eV": 0.0, "magnetic_order": "none"}, "notes_on_the_results": {"notes": ["The bands touch, cross or nearly do, so any gap is under 0.05 eV.", "The band edges aren't followed once the gap has closed, so how far the bands overlap or have crossed is unknown.", "When HSE06 is made self-consistent with spin–orbit coupling, any gap is still under 0.05 eV.", "The remaining notes are on the crystal's structure and ground state.", "The ground state's bands, in r²SCAN, touch or overlap only slightly, and that functional can close a real gap."]}, "run_times": {"this_property": ["HSE06 single point with band energies (3 atoms, 6×6×6 k-mesh, bands at 1 k-point): 6 s on 16 vCPUs (AMD EPYC 9R45).", "HSE06 single point (3 atoms, 6×6×6 k-mesh): 10 s on 16 vCPUs (AMD EPYC).", "HSE06+SOC single point with band energies (3 atoms, 6×6×6 k-mesh, bands at 1 k-point): 33 s on 16 vCPUs (AMD EPYC).", "Together these used 13 vCPU-minutes."]}}